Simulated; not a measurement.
{"formula": "Rb3Mo2Cl9", "space_group": "P6_3/mmc", "property": "lattice thermal conductivity", "of": {"temperature_K": 600}, "method": {"name": "the phonons' Boltzmann equation with three-phonon, four-phonon and isotope scattering but none by spins, and wave-like tunnelling between branches, on forces from r²SCAN+U+rVV10", "program": "The DFT code, phono3py 4.13 and FourPhonon 1.3, with our own scripts for the force constants", "known_error": "In our tests near 300 K, some in PBEsol, crystals that were too anharmonic for this method or had imaginary modes came out at 0.3 to 4 times the measured value."}, "notes": ["An element's sites are numbered in the order in which the structure lists them.", "Wavevectors q are in the reciprocal axes of the conventional cell.", "The remaining notes are on the crystal's structure and ground state.", "r²SCAN+U+rVV10 can choose the wrong magnetic order, or give one to a crystal that really has none."], "caution": "Some of these results are doubtful; see the notes after them.", "structure": {"cell": {"a": 7.033, "c": 17.808}, "sites": [["Rb", "2b", 0, 0, 0.25], ["Rb", "4f", "1/3", "2/3", 0.0692], ["Mo", "4f", "1/3", "2/3", 0.6617], ["Cl", "6h", 0.5024, 1.0048, 0.25], ["Cl", "12k", 0.1689, 0.3378, 0.5875]], "relaxed_in": "r²SCAN+U+rVV10 (U = 2.7 eV on Mo)", "starting_structure": "a measured one from the Crystallography Open Database"}, "values": {"conductivity_W_per_m_K": null}, "ground_state": {"method": "r²SCAN+U+rVV10", "program": "dft", "energy_above_hull_meV_per_atom": 0, "magnetic_order": "antiferromagnetic"}, "notes_on_the_results": {"notes": ["The conductivity isn't settled, since in displacements as large as thermal motion's at 600 K the cubic forces are 30.6% of the harmonic ones, and we trust force constants of the lattice at rest only up to 30%. The fitted force constants give no imaginary phonon.", "Its phonons' widths are on average 20.9% of their frequencies, counting none as over 100%, where we trust this perturbation theory only up to 8%. Without four-phonon scattering, whose calculated rates are unsure once they are so high, the mean width would be 11.2%. The solution itself came to 0.29 W/(m K), as a mean over directions. That and the figures below may be far off, and count as no values. In our tests, crystals that were too anharmonic mostly came out at 0.4 to 0.9 times their measured conductivities, but CuI at 4 times. The force constants were fitted to the forces in 22 randomly displaced supercells, with Born charges found by perturbation theory with PBEsol+U, on the crystal as relaxed in that, with a U of 4.38 eV on Mo.", "By direction, the solution came to 0.28 W/(m K) in the plane of a and b, and 0.32 along c.", "The forces are those of the antiferromagnetic state that was calculated, at 0 K. Its spins then have less symmetry than the crystal, so the fit averages the force constants over their domains, and misses the harmonic forces by 0.4%. Heat that the spins carry is left out, and so is their scattering of phonons. That scattering would lower the lattice's part, above all where the spins are disordered. In our test at 300 K, MnF₂, MnO and MnTe, and NiO and Fe₂O₃ with a U, came out at 0.7 to 1.4 times their measured conductivities, but Cr₂O₃ at 3.4 times.", "The heat capacity is 1.50 MJ/(m³ K). In displacements as large as classical thermal motion's, the cubic forces are 31% of the harmonic ones. The strongest bonds set that figure, which says little of a loosely held atom. Over all the modes, most of which carry little heat, the phonons' widths are on average 20.9% of their frequencies, and would be 11.2% without four-phonon scattering. Four-phonon collisions make 33% of the scattering of those that carry the heat.", "Half of the heat is carried by phonons below 27 cm⁻¹, and nine tenths below 244, in a spectrum that reaches 352 and whose widest gap runs from 204 to 238. Half is carried by free paths of over 2.3 nm, in modes that hold 0.95% of the heat capacity. Half is carried by phonons that are faster than 1.5 km/s, and half by those that live longer than 1.5 ps. These medians follow whichever modes still carry the heat, so more scattering can raise them.", "By frequency, in steps of 50 cm⁻¹ from zero, the shares of the heat are 78, 8, 2, 1, 3, 3 and 5%. By branch, counted from the lowest at each wavevector, the first 6 carry 19, 19, 13, 6, 10 and 5%, and the other 78 together 28%.", "These are the 8 modes with the largest shares of the heat on this mesh of 243 wavevectors, each with its number of equivalent wavevectors, its frequency, speed and lifetime, and their joint share: branch 3 at q = (1/9, 0, 0), ×6, 20 cm⁻¹, 3.2 km/s, 4.4 ps, 9.2%; branch 2 at q = (1/9, 0, 0), ×6, 11 cm⁻¹, 1.8 km/s, 7.3 ps, 4.8%; branch 5 at q = (1/9, 0, 1/3), ×12, 23 cm⁻¹, 2.5 km/s, 1.7 ps, 4.3%; branch 1 at q = (1/9, 0, 1/3), ×12, 13 cm⁻¹, 1.6 km/s, 3.6 ps, 3.8%; branch 1 at q = (1/9, 1/9, 1/3), ×12, 20 cm⁻¹, 2.0 km/s, 2.8 ps, 3.3%; branch 2 at q = (1/9, 0, 1/3), ×12, 17 cm⁻¹, 1.8 km/s, 2.4 ps, 3.3%; branch 1 at q = (2/9, 0, 1/3), ×12, 21 cm⁻¹, 2.0 km/s, 2.5 ps, 2.8%; branch 1 at q = (2/9, 1/9, 1/3), ×24, 23 cm⁻¹, 1.6 km/s, 1.5 ps, 2.3%. The modes nearest Γ also stand for the longer waves that the mesh misses, so their shares, and those of the lowest frequencies, depend on the mesh. The four-phonon rates are sampled at random, so the lifetime and share of a mode that is scattered mostly that way can be far off.", "It would be 25% higher without four-phonon scattering, 1% higher with one isotope of each element, and the same by relaxation times, which treat every collision as resisting the flow. Tunnelling between modes gives 62% of it, or 0.18 W/(m K), which is left out of the shares of the heat above. Our own correction for the longest sound waves, which phono3py's mesh samples poorly, gives 5% of the conductivity. In grains of 100 nm, whose walls scatter every phonon, it is 0.29 W/(m K), or 100% as much. That includes 0.18 W/(m K) of tunnelling, which was calculated again with the walls' scattering added to the modes' widths. Of the heat in those grains, tunnelling aside, half is carried below 28 cm⁻¹ and nine tenths below 246, and the lowest three branches carry 49%. With tunnelling, the conductivity within such a grain is 0.27 W/(m K) along a, 0.27 along b and 0.31 along c. Tunnelling isn't calculated again for the mean values without four-phonon scattering and with one isotope of each element, but is held at 0.18 W/(m K).", "By the fitted force constants, the lowest optical mode at Γ is 20 cm⁻¹, moving the atoms mostly perpendicular to c, with 47% of its kinetic energy on Cl (42% on Cl2), 42% on Rb (42% on Rb2) and 11% on Mo; and the lowest mode of the waves that double the cell, at A, is 10 cm⁻¹, moving the atoms mostly perpendicular to c, with 43% of its kinetic energy on Cl (31% on Cl2 and 12% on Cl1), 35% on Rb (26% on Rb2) and 22% on Mo. Under 40 cm⁻¹ the fit can be off by tens of cm⁻¹, and can hide a weak instability. A mode can be low because its atoms are heavy, so these shares needn't show which atom is held most loosely.", "At 600 K its phonons are strongly damped. Heat then also shifts their frequencies, which is left out, and can change the value by a third or more.", "A separate calculation of its harmonic spectrum, by frozen waves, found no imaginary mode at its own wavevectors.", "The remaining notes are on the crystal's structure and ground state.", "A U works against bonds between atoms of Mo or W, and favours moments in their place. In this crystal, atoms of Mo or W have moments, and their polyhedra share edges or faces. Not all such neighbours really bond. But if these do, their moments, their couplings and the gap may be false, and a form with shorter bonds may be more stable.", "The gap in r²SCAN+U+rVV10 may be too narrow, but a U on Mo or W can also open a gap in a crystal that is really a metal."]}, "run_times": {"this_property": ["Drawing of randomly displaced supercells: 3 s on 4 vCPUs (AMD EPYC).", "r²SCAN+U+rVV10 single point, 26 runs (spin-polarised): from 46 s (168 atoms, 1 k-point) to 4.3 min (280 atoms, 2 k-points) on 16 vCPUs (AMD EPYC), summing to 51 min.", "PBEsol+U single point, 2 runs (56 atoms, spin-polarised): 18 s (8 k-points) and 40 s (30 k-points) on 16 vCPUs (AMD EPYC).", "PBEsol+U relaxation (56 atoms, 8 k-points, spin-polarised, 6 steps): 28 s on 16 vCPUs (AMD EPYC).", "PBEsol+U single point with band energies, 2 runs (56 atoms, 30 k-points, spin-polarised): 91 s (bands at 29 k-points) and 92 s (bands at 28 k-points) on 16 vCPUs (AMD EPYC).", "PBEsol+U DFPT permittivity and Born charges with their ground state (56 atoms, 8 k-points, further k-points of its own for the field's response, spin-polarised): 2.8 min on 16 vCPUs (AMD EPYC).", "phono3py and FourPhonon, phonon Boltzmann transport with three-phonon scattering and randomly sampled four-phonon processes, after a fit of force constants to given forces (28 atoms, 243 three-phonon q-points): 3.8 min on 16 vCPUs (AMD EPYC).", "Together these used 16 vCPU-hours."]}}